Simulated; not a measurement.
{"formula": "La2Fe2Ge2N", "space_group": "C2/m", "property": "electric field gradients and quadrupole couplings", "method": {"name": "r²SCAN", "program": "dft", "known_error": "In our tests on 74 crystals, none a known magnet or with a U, 83 quadrupole couplings lay typically 10% from the measured ones, but small ones can be far off, and in four salts with nearly degenerate d orbitals Fe's Mössbauer splittings were mostly 1.6 to 3 times too large."}, "notes": ["The gradients are for atoms at rest. Vzz is the tensor's principal value of largest size. A coupling is the size of eQVzz/h, for the isotope's tabulated quadrupole moment Q (Stone, IAEA, INDC(NDS)-0833, 2021).", "The gradients are those of the magnetic state, whose order, uneven filling of the orbitals or slight distortion can give a site a gradient or an asymmetry that the structure's symmetry forbids. Where it makes a site's atoms differ, the largest is given. An NQR line leaves out the hyperfine field of that order, which would split it.", "The remaining notes are on the crystal's structure and ground state.", "r²SCAN can give a metal moments that are too large, or that the real one lacks, and can choose the wrong order."], "caution": "Some of these results are doubtful; see the notes after them.", "values": {"sites": {"La": {"Vzz_1e21_V_per_m2": -3.85, "asymmetry": 0.8, "isotope": "139La", "quadrupole_coupling_size_MHz": 19.2, "highest_NQR_line_MHz": 3.83}, "Fe": {"Vzz_1e21_V_per_m2": -1.56, "asymmetry": 0.7}, "Ge": {"Vzz_1e21_V_per_m2": 8.11, "asymmetry": 0.15, "isotope": "73Ge", "quadrupole_coupling_size_MHz": 38.4, "highest_NQR_line_MHz": 6.4}, "N": {"Vzz_1e21_V_per_m2": -0.82, "asymmetry": 0.27, "Vzz_axis": "towards a neighbouring Fe", "isotope": "14N", "quadrupole_coupling_size_MHz": 0.406, "highest_NQR_line_MHz": 0.332}}}, "structure": {"cell": {"a": 11.292, "b": 4.03, "c": 7.212, "beta": 125.92}, "sites": [["La", "4i", 0.4468, 0, 0.7105], ["Fe", "4i", 0.1871, 0, 0.0728], ["Ge", "4i", 0.1759, 0, 0.7189], ["N", "2a", 0, 0, 0]], "relaxed_in": "r²SCAN", "starting_structure": "a calculated one, made by putting other elements into a structure from the Materials Project or the Crystallography Open Database and relaxing it with the learned potential PET-OMat"}, "ground_state": {"method": "r²SCAN", "program": "dft", "energy_above_hull_meV_per_atom": 4, "magnetic_order": "antiferromagnetic"}, "notes_on_the_results": {"notes": ["By Löwdin's projections, N's p orbital along the axis of Vzz holds 1.42 electrons, and the two across it 1.40 each on average. These counts move charge from anions to cations, so they compare only between sites with like neighbours, and to about 0.03 electron. In our tests an imbalance of under 0.2 electron followed the gradient poorly.", "At La, Fe and Ge, a coarser mesh of k-points may change the gradient by up to a quarter, or by 0.04 × 10²¹ V/m² where it is small.", "The remaining notes are on the crystal's structure and ground state.", "In its magnetic order, a distortion shifts atoms by up to 0.03 Å, which is averaged out in the structure that is given."]}, "run_times": {"this_property": ["r²SCAN single point with electric field gradients, 2 runs (14 atoms, spin-polarised): 60 s (378 k-points) and 3.7 min (770 k-points) on 16 vCPUs (AMD EPYC).", "r²SCAN single point (14 atoms, 432 k-points, spin-polarised): 90 s on 16 vCPUs (AMD EPYC).", "Together these used 1.7 vCPU-hours."]}}